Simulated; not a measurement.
{"formula": "La2YSn", "space_group": "P4/mmm", "property": "Mössbauer parameters", "of": {"nucleus": "119Sn"}, "method": {"name": "r²SCAN", "program": "dft", "known_error": "In our tests its isomer shifts missed 27 measured ones by 0.12 mm/s on average, and its splittings were typically a quarter off, and too large for tin(II)."}, "notes": ["The parameters are for atoms at rest. Velocities are for the γ ray of 23.87 keV. The splitting has the sign of eQVzz, for the excited level's tabulated quadrupole moment Q of −132 mb (Stone, IAEA, INDC(NDS)-0833, 2021).", "The isomer shift is against CaSnO₃ or SnO₂, from the density at the nucleus by a straight line that is fitted to the measured shifts of 27 sites. How well it ranks similar crystals hasn't been tested.", "Spin–orbit coupling is left out, which can move the gradients at and beside Sn. In our tests it moved some heavy elements' by next to nothing, and Bi's in Bi₂Se₃ by over half."], "structure": {"cell": {"a": 4.856, "c": 5.203}, "sites": [["La", "2e", 0, 0.5, 0.5], ["Y", "1a", 0, 0, 0], ["Sn", "1c", 0.5, 0.5, 0]], "relaxed_in": "r²SCAN", "starting_structure": "a calculated one from the Alexandria database"}, "values": {"sites": {"Sn": {"isomer_shift_mm_per_s": 1.71, "quadrupole_splitting_mm_per_s": 0.13, "Vzz_1e21_V_per_m2": -1.62, "asymmetry": 0, "Vzz_axis": "along c"}}}, "ground_state": {"method": "r²SCAN", "program": "dft", "energy_above_hull_meV_per_atom": 68, "magnetic_order": "none"}, "notes_on_the_results": {"notes": ["By Löwdin's projections, Sn's valence shell holds 1.36 s and 3.13 p electrons, of which the p orbital along the axis of Vzz holds 1.02 electrons, and the two across it 1.05 each on average. These counts move charge from anions to cations, so they compare only between sites with like neighbours, and to about 0.03 electron. In our tests an imbalance of under 0.2 electron followed the gradient poorly. In a few test crystals an s electron was worth about +3.6 mm/s of shift, and a p electron −0.4."]}, "run_times": {"this_property": ["r²SCAN single point with electric field gradients (4 atoms, 8,092 k-points): 16 s on 16 vCPUs (AMD EPYC).", "r²SCAN single point with electric field gradients (4 atoms, 3,168 k-points): 20 s on 4 vCPUs (AMD EPYC).", "r²SCAN single point (4 atoms, 1,764 k-points): 24 s on 4 vCPUs (AMD EPYC).", "Together these used 7.2 vCPU-minutes."]}}